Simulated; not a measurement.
{"formula": "Ti4AlCO2", "space_group": "P6_3/mmc", "property": "optical response and colour of a metal", "method": {"name": "r²SCAN", "program": "dft", "known_error": "In our tests on 21 metals, its reflectance near 633 nm missed the measured one by 4 percentage points in the median, but by 19 to 28 in copper, TiN and AuAl₂, and in an earlier test by 38 in VN."}, "notes": ["The spectrum is that of independent particles, without local fields or spin–orbit coupling. The free electrons' damping isn't calculated, but taken as 0.1 eV. The transitions between bands are smeared by 0.1 eV, and their lifetimes, which would smooth peaks and dips, are left out.", "A reflectance is a flat surface's at normal incidence, and the colour is that of its mirror reflection in daylight. They and ε are means over polarisations. The film is free-standing and has that mean ε, and the sunlight is AM1.5G. The sphere is far smaller than the wavelength, and a value for a range is a mean over photon energy.", "The lowest plasmon is taken as the first energy at which ε₁ rises through zero with an ε₂ under 2, or under 5 if that zero is sharp. The strongest peak of energy loss can lie far higher. Over 8 eV ε₁ often grazes zero, so the plasmon can be many eV wide, and another zero could have counted. Its energy hasn't been tested against measurement."], "values": {"unscreened_plasma_energy_of_free_electrons_eV": 2.92, "least_unscreened_plasma_energy_over_polarisations_eV": 2.46, "polarisation_of_plasmon_and_onset": "across c", "lowest_plasmon_eV": 13.5, "interband_onset_eV": null, "reflectance_percent": {"450 nm": 49, "550 nm": 52, "633 nm": 57, "650 nm": 57}, "permittivity_at_633_nm": {"ε1": -3.5, "ε2": 20}, "interband_ε2": {"0.5 eV": 71, "0.75 eV": 56, "1 eV": 25, "1.25 eV": 19, "1.5 eV": 21, "2 eV": 19, "3 eV": 7.7, "5 eV": 7.8}, "plasmonic_quality_−ε1/ε2_at_633_nm": 0.18, "colour_CIELAB": {"L*": 78, "a*": 2, "b*": 5, "C*": 5}, "sunlight_absorbed_by_an_opaque_piece_percent": 44, "daylight_through_a_10_nm_film_percent": 29, "width_of_hyperbolic_range_eV": 0.0, "absorption_of_a_small_sphere_in_water_um2_per_um3": {"400 to 700 nm": 20, "700 to 1350 nm": 6.1}, "mean_interband_ε2_from_800_to_2500_nm": 36}, "structure": {"cell": {"a": 2.957, "c": 24.22}, "sites": [["Ti", "4e", 0, 0, 0.1599], ["Ti", "4f", "1/3", "2/3", 0.0487], ["Al", "2c", "1/3", "2/3", 0.25], ["C", "2a", 0, 0, 0], ["O", "4f", "1/3", "2/3", 0.6053]], "relaxed_in": "r²SCAN", "starting_structure": "a calculated one, made by putting other elements into a structure from the Materials Project or the Crystallography Open Database and relaxing it with the learned potential PET-OMat"}, "ground_state": {"method": "r²SCAN", "program": "dft", "energy_above_hull_meV_per_atom": 59, "magnetic_order": "none"}, "notes_on_the_results": {"notes": ["The free electrons' plasma energy is 2.92 eV (3.1 across c and 2.5 along c). The plasmon is given for light polarised across c, where the crystal conducts best. That polarisation's ε₁ first rises through zero at 1.49 eV, but with an ε₂ of 18 that is too damped to count as a plasmon. The lowest zero that is sharp, or has little loss, is the plasmon at 13.50 eV.", "Up to 8 eV, the mean ε₂ of the transitions between bands has a local peak of 9.8 at 5.8 eV. For light polarised across c, the ε₂ of the transitions between bands is already over 1 at 0.3 eV, the lowest energy that is looked at, so no onset is given. A clear window, in which it stays under 1 just above the plasmon, is looked for only where the plasmon lies under 5 eV.", "At 633 nm, depending on the polarisation, it reflects 56% across c and 59% along c, a contrast of 2 points by the unrounded values.", "Between 0.5 and 5 eV, a small sphere of it in water absorbs with its most prominent peak at 3.40 eV, where its cross-section for each volume is 40 μm² per μm³ and ε is −0.68 + 7.0i for the polarisation that absorbs most. By 5 eV that cross-section has risen further, to 48. The sphere's plasmon needs ε₁ near −3.5 and a small ε₂.", "From 6.66 eV to 8 eV, the highest that is looked at, ε₁ is negative for one polarisation and positive for another, and that is the widest of several such stretches. But to count as hyperbolic it has to be larger in size than ε₂ in both, and no such range is 0.05 eV wide. Within that stretch it comes nearest at 7.52 eV, where ε is −1.7 + 4.5i across c and 1.7 + 5.0i along c."]}, "run_times": {"this_property": ["r²SCAN single point with independent-particle optics (16 atoms, 450 k-points, 168 bands, k·p interpolation between the k-points): 2.2 min on 4 vCPUs (AMD EPYC)."]}}